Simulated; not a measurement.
{"material": "amorphous Ga₂O₃ on Si", "family": "amorphous insulators on silicon, germanium and other cubic channels", "design": {"channel": "Si", "host": "Ga", "guest": null, "share": 0.4, "nitrogen": 0}, "what": "one periodic stack of amorphous Ga₂O₃ and Si(001), with two interfaces", "formula": "Ga54O97Si88", "method": "A stack is periodic, with two abrupt interfaces on Si(001), and has no native oxide, interlayer, hydrogen or fixed charge. The insulator has just enough extra anions to take the electrons of the faces' cut bonds. The insulator was melted and quenched between the faces by the learned potential PET-MAD, with every mass set to 25 u, under restraints that keep the channel whole, its back bonds free of anions, the anions apart and the film unpolarised. Then r²SCAN relaxed it for up to about eight steps at one k-point, with the channel's inner planes held, and lined up the two sides by the potentials at their atoms. The insulator's edges are medians over 6 cells of the glass alone, which PET-MAD quenched and r²SCAN relaxed. They are from PBE0 with 1/ε∞ of exact exchange, in one snapshot of PET-MAD's zero-point and 300 K vibrations. The channel's edges are HSE06's at r²SCAN's lattice, with the valence edge raised as spin–orbit coupling raises r²SCAN's. The code is our DFT code, but for the channel's lattice and spin–orbit shift and the glass's ε∞, which are VASP's.", "check_against_measurements": {"summary": "This method failed its check, against internal photoemission from one group on 12 channels and photoemission from seven groups on silicon. Between channels, a change in the insulator's conduction edge over the channel's valence edge was 0.68 eV off (root mean square), where 0.5 was allowed and predicting no change gives 0.70. A change of insulator was 0.69 eV off for electrons, against 0.64, and 0.87 for holes, against 0.92. Without silica, both were about twice as far off as predicting no change. Against internal photoemission, the conduction edges of insulators other than silica lay 0.5 eV too low on silicon, on average, and 0.5 eV too high on germanium. Barriers for holes were 0.7 eV too high on average, and Al₂O₃'s and HfO₂'s on silicon 0.9 to 2.3 eV too high. Nine of the alloy channels weren't compared, SiGe among them. The channel's gap, which the barrier for electrons subtracts, is unchecked, as are the density, the permittivity and the bonds.", "properties": {}}, "caveats": ["The potential feels no long-range field, and it sets where the ions near the interface end up, and so the interface's dipole. Melting eight pairs again in r²SCAN moved their mean barriers by up to 0.7 eV, and the standard errors leave that out.", "A stack has a gap if r²SCAN gives it over 0.3 eV at its one k-point. The others are averaged in, and the mean is unsound if they are the majority.", "By our own rule, a cell is partly crystallised if its cations' strongest Bragg peak is over half a perfect crystal's. Glassy ones have 0.15 to 0.4 of it, and some lie between.", "The hybrid's gaps of these glasses can miss those of real films by about 2 eV either way. Silica's is 9.9 eV against a measured 8.9 (Afanas'ev and Stesmans, 2000)."], "this_stack": {"electron_barrier_ev": null, "hole_barrier_ev": null, "r2scan_gap_at_one_k_point_ev": 0.013}, "mean_of_all_stacks": {"electron_barrier_ev": null, "hole_barrier_ev": null, "percent_with_a_gap": 0.0}, "partly_crystallised": false, "strongest_bragg_peak_of_the_cations": 0.167, "mean_atom_of_the_channel_faces": {"bonds_to_insulator_anions": 2.0, "bonds_to_insulator_cations": 0.0, "bonds_along_the_face": 0.0, "share_with_under_four_bonds": 0.0}, "largest_force_left_ev_angstrom": 0.013, "quench_ps": 15.0, "structure_from_learned_potential": {"lattice_angstrom": [[10.88, 0.0, 0.0], [0.0, 10.88, 0.0], [0.0, 0.0, 32.222]], "sites_fractional": [["Si", 0.9841, 0.9743, 0.4209], ["Si", 0.2763, 0.2708, 0.4267], ["Si", 0.0216, 0.511, 0.4233], ["Si", 0.2338, 0.718, 0.429], ["Si", 0.5205, 0.0169, 0.4195], ["Si", 0.7257, 0.228, 0.4277], ["Si", 0.487, 0.481, 0.4236], ["Si", 0.7755, 0.7674, 0.4211], ["Si", 0.1298, 0.37, 0.3817], ["Si", 0.3738, 0.1258, 0.3812], ["Si", 0.1313, 0.8659, 0.3826], ["Si", 0.378, 0.6246, 0.3824], ["Si", 0.6294, 0.3729, 0.3819], ["Si", 0.8749, 0.1259, 0.3831], ["Si", 0.63, 0.8735, 0.3793], ["Si", 0.881, 0.6222, 0.3804], ["Si", 0.0, 0.2493, 0.3396], ["Si", 0.2496, 0.9981, 0.3395], ["Si", 0.0036, 0.7488, 0.3379], ["Si", 0.2512, 0.5002, 0.3388], ["Si", 0.5004, 0.2511, 0.3385], ["Si", 0.7524, 0.0028, 0.338], ["Si", 0.4997, 0.75, 0.3389], ["Si", 0.7515, 0.4995, 0.339], ["Si", 0.125, 0.125, 0.2954], ["Si", 0.375, 0.375, 0.2954], ["Si", 0.125, 0.625, 0.2954], ["Si", 0.375, 0.875, 0.2954], ["Si", 0.625, 0.125, 0.2954], ["Si", 0.875, 0.375, 0.2954], ["Si", 0.625, 0.625, 0.2954], ["Si", 0.875, 0.875, 0.2954], ["Si", 0.0, 0.0, 0.2532], ["Si", 0.25, 0.25, 0.2532], ["Si", 0.0, 0.5, 0.2532], ["Si", 0.25, 0.75, 0.2532], ["Si", 0.5, 0.0, 0.2532], ["Si", 0.75, 0.25, 0.2532], ["Si", 0.5, 0.5, 0.2532], ["Si", 0.75, 0.75, 0.2532], ["Si", 0.125, 0.375, 0.211], ["Si", 0.375, 0.125, 0.211], ["Si", 0.125, 0.875, 0.211], ["Si", 0.375, 0.625, 0.211], ["Si", 0.625, 0.375, 0.211], ["Si", 0.875, 0.125, 0.211], ["Si", 0.625, 0.875, 0.211], ["Si", 0.875, 0.625, 0.211], ["Si", 0.0, 0.25, 0.1688], ["Si", 0.25, 0.0, 0.1688], ["Si", 0.0, 0.75, 0.1688], ["Si", 0.25, 0.5, 0.1688], ["Si", 0.5, 0.25, 0.1688], ["Si", 0.75, 0.0, 0.1688], ["Si", 0.5, 0.75, 0.1688], ["Si", 0.75, 0.5, 0.1688], ["Si", 0.125, 0.125, 0.1266], ["Si", 0.375, 0.375, 0.1266], ["Si", 0.125, 0.625, 0.1266], ["Si", 0.375, 0.875, 0.1266], ["Si", 0.625, 0.125, 0.1266], ["Si", 0.875, 0.375, 0.1266], ["Si", 0.625, 0.625, 0.1266], ["Si", 0.875, 0.875, 0.1266], ["Si", 0.9992, 0.9994, 0.0837], ["Si", 0.2535, 0.2514, 0.0829], ["Si", 0.003, 0.4932, 0.0832], ["Si", 0.2491, 0.7547, 0.0852], ["Si", 0.501, 0.0006, 0.083], ["Si", 0.7508, 0.2533, 0.0835], ["Si", 0.5003, 0.498, 0.0838], ["Si", 0.7563, 0.7474, 0.0837], ["Si", 0.1318, 0.3753, 0.0384], ["Si", 0.3814, 0.1315, 0.0395], ["Si", 0.1253, 0.8748, 0.0411], ["Si", 0.3796, 0.635, 0.0445], ["Si", 0.6229, 0.3728, 0.0396], ["Si", 0.883, 0.1338, 0.0416], ["Si", 0.637, 0.8801, 0.0422], ["Si", 0.8791, 0.6161, 0.0408], ["Si", 0.0315, 0.2239, 0.9951], ["Si", 0.2395, 0.0173, 0.0006], ["Si", 0.0232, 0.7232, 0.9999], ["Si", 0.2416, 0.5312, 0.0016], ["Si", 0.5263, 0.2321, 0.9919], ["Si", 0.7402, 0.0301, 0.0004], ["Si", 0.5306, 0.7342, 0.0029], ["Si", 0.73, 0.5146, 0.9978], ["O", 0.5574, 0.0744, 0.62], ["O", 0.2005, 0.4598, 0.6309], ["O", 0.6441, 0.7829, 0.6634], ["O", 0.3828, 0.3757, 0.4317], ["Ga", 0.4992, 0.4876, 0.5227], ["Ga", 0.6979, 0.4733, 0.9005], ["Ga", 0.2448, 0.6375, 0.5204], ["O", 0.0987, 0.9534, 0.6499], ["O", 0.9827, 0.1634, 0.6212], ["O", 0.9354, 0.8202, 0.6866], ["Ga", 0.405, 0.0842, 0.7355], ["Ga", 0.667, 0.835, 0.7846], ["O", 0.999, 0.1292, 0.8594], ["Ga", 0.858, 0.868, 0.9293], ["O", 0.4195, 0.3415, 0.6729], ["O", 0.9744, 0.4514, 0.4663], ["O", 0.1344, 0.1172, 0.9859], ["O", 0.8168, 0.981, 0.5977], ["Ga", 0.0635, 0.4488, 0.6738], ["Ga", 0.3084, 0.7294, 0.8482], ["O", 0.5182, 0.9971, 0.7023], ["O", 0.6068, 0.9452, 0.8188], ["Ga", 0.723, 0.1142, 0.6178], ["Ga", 0.0537, 0.9324, 0.7057], ["Ga", 0.0184, 0.4532, 0.5199], ["O", 0.638, 0.4021, 0.5408], ["O", 0.8062, 0.9973, 0.9568], ["Ga", 0.0176, 0.721, 0.6473], ["O", 0.7118, 0.5487, 0.6223], ["O", 0.7362, 0.9131, 0.7377], ["O", 0.8996, 0.4102, 0.5581], ["O", 0.8764, 0.8742, 0.434], ["O", 0.1054, 0.3219, 0.544], ["O", 0.6295, 0.6251, 0.9916], ["O", 0.4621, 0.961, 0.4618], ["Ga", 0.4043, 0.5083, 0.9166], ["O", 0.6235, 0.1183, 0.4347], ["O", 0.2788, 0.7394, 0.4774], ["O", 0.6129, 0.6738, 0.7721], ["O", 0.1331, 0.6268, 0.9864], ["O", 0.7629, 0.462, 0.952], ["O", 0.4632, 0.2111, 0.8255], ["Ga", 0.9885, 0.2556, 0.8955], ["Ga", 0.4312, 0.133, 0.5841], ["Ga", 0.2126, 0.9028, 0.785], ["O", 0.8182, 0.5801, 0.8716], ["O", 0.3233, 0.4815, 0.9636], ["Ga", 0.2504, 0.0234, 0.6505], ["O", 0.7322, 0.4201, 0.7842], ["Ga", 0.7107, 0.2506, 0.5271], ["Ga", 0.6709, 0.0664, 0.7192], ["O", 0.0764, 0.614, 0.5318], ["O", 0.2509, 0.0518, 0.7073], ["Ga", 0.3738, 0.3185, 0.7935], ["O", 0.1856, 0.6942, 0.6605], ["O", 0.582, 0.1912, 0.7443], ["O", 0.0589, 0.0277, 0.4603], ["Ga", 0.4863, 0.2442, 0.8876], ["Ga", 0.23, 0.445, 0.8619], ["Ga", 0.9452, 0.2444, 0.5715], ["O", 0.8109, 0.6441, 0.5445], ["Ga", 0.7727, 0.7844, 0.7002], ["Ga", 0.9437, 0.482, 0.853], ["O", 0.2081, 0.0212, 0.8844], ["O", 0.4983, 0.281, 0.9455], ["O", 0.6354, 0.454, 0.6984], ["O", 0.4195, 0.8242, 0.8791], ["Ga", 0.6778, 0.7084, 0.5136], ["O", 0.9377, 0.867, 0.8769], ["O", 0.2977, 0.1604, 0.6214], ["Ga", 0.9561, 0.733, 0.5467], ["Ga", 0.3795, 0.8495, 0.5817], ["O", 0.896, 0.1276, 0.5298], ["O", 0.0043, 0.0946, 0.7165], ["O", 0.7176, 0.7975, 0.8999], ["O", 0.4007, 0.9898, 0.5506], ["O", 0.3681, 0.3714, 0.8828], ["Ga", 0.0279, 0.0194, 0.5143], ["O", 0.86, 0.3404, 0.8674], ["O", 0.6588, 0.8739, 0.5212], ["O", 0.1624, 0.8228, 0.7359], ["O", 0.9036, 0.3649, 0.6846], ["O", 0.9956, 0.7951, 0.5978], ["O", 0.1381, 0.2896, 0.6824], ["O", 0.9552, 0.7675, 0.9583], ["Ga", 0.4594, 0.6059, 0.7684], ["Ga", 0.5291, 0.9824, 0.5117], ["Ga", 0.5551, 0.7537, 0.908], ["O", 0.5413, 0.8245, 0.5967], ["Ga", 0.0771, 0.9626, 0.8572], ["O", 0.5294, 0.528, 0.4688], ["O", 0.4808, 0.4345, 0.7716], ["Ga", 0.2771, 0.3119, 0.6477], ["O", 0.1261, 0.6139, 0.4358], ["Ga", 0.9719, 0.1468, 0.8013], ["O", 0.1104, 0.0137, 0.5624], ["O", 0.3879, 0.6089, 0.715], ["Ga", 0.7829, 0.9817, 0.5402], ["O", 0.8106, 0.7438, 0.8021], ["O", 0.4485, 0.588, 0.6318], ["O", 0.7678, 0.1233, 0.6751], ["O", 0.8067, 0.1707, 0.7964], ["O", 0.0768, 0.4077, 0.8793], ["Ga", 0.7804, 0.5865, 0.7752], ["O", 0.3403, 0.6915, 0.7938], ["O", 0.3129, 0.9552, 0.9633], ["O", 0.7208, 0.6951, 0.4602], ["O", 0.9792, 0.2646, 0.9504], ["O", 0.6294, 0.1238, 0.988], ["Ga", 0.2662, 0.3088, 0.5247], ["O", 0.2393, 0.2386, 0.4739], ["Ga", 0.1557, 0.1895, 0.7297], ["O", 0.2385, 0.4241, 0.8055], ["O", 0.7643, 0.2465, 0.586], ["O", 0.1731, 0.8215, 0.8336], ["O", 0.0731, 0.0063, 0.7961], ["Ga", 0.472, 0.0366, 0.8289], ["O", 0.4897, 0.7852, 0.958], ["Ga", 0.7429, 0.2942, 0.8276], ["O", 0.8076, 0.6229, 0.7189], ["O", 0.2869, 0.7093, 0.573], ["O", 0.9176, 0.8808, 0.5215], ["Ga", 0.5326, 0.9169, 0.649], ["O", 0.9662, 0.5258, 0.799], ["O", 0.5661, 0.6283, 0.5492], ["Ga", 0.7566, 0.494, 0.5693], ["O", 0.4685, 0.069, 0.8872], ["O", 0.3643, 0.9874, 0.7843], ["Ga", 0.9964, 0.9799, 0.6032], ["Ga", 0.7958, 0.5037, 0.6741], ["O", 0.5536, 0.5783, 0.9019], ["O", 0.1267, 0.5244, 0.7246], ["O", 0.0605, 0.2711, 0.7711], ["Ga", 0.9287, 0.1962, 0.6751], ["O", 0.4085, 0.2645, 0.5508], ["O", 0.3151, 0.2255, 0.751], ["Ga", 0.5915, 0.6711, 0.6119], ["Ga", 0.3442, 0.9654, 0.9087], ["Ga", 0.2806, 0.6086, 0.621], ["O", 0.3246, 0.4842, 0.5259], ["Ga", 0.0923, 0.4394, 0.7736], ["Ga", 0.8263, 0.7483, 0.858], ["O", 0.359, 0.9026, 0.6369], ["O", 0.285, 0.5948, 0.8818], ["O", 0.6294, 0.3391, 0.8699], ["O", 0.7557, 0.2802, 0.4732], ["Ga", 0.4753, 0.4942, 0.6795], ["Ga", 0.2254, 0.6682, 0.7169], ["O", 0.9553, 0.5651, 0.6509], ["O", 0.6407, 0.0971, 0.5326], ["Ga", 0.6162, 0.3575, 0.7457]]}, "structure_after_r2scan": {"lattice_angstrom": [[10.88, 0.0, 0.0], [0.0, 10.88, 0.0], [0.0, 0.0, 32.222]], "sites_fractional": [["Si", 0.9803, 0.9711, 0.421], ["Si", 0.2729, 0.2733, 0.425], ["Si", 0.0159, 0.5093, 0.4216], ["Si", 0.226, 0.7165, 0.429], ["Si", 0.5149, 0.0156, 0.4183], ["Si", 0.72, 0.226, 0.428], ["Si", 0.4822, 0.4827, 0.4241], ["Si", 0.7704, 0.7665, 0.4196], ["Si", 0.1277, 0.3714, 0.3804], ["Si", 0.3705, 0.1272, 0.3803], ["Si", 0.1289, 0.8658, 0.3826], ["Si", 0.3743, 0.626, 0.383], ["Si", 0.6269, 0.3744, 0.3829], ["Si", 0.8732, 0.1267, 0.3842], ["Si", 0.6263, 0.8737, 0.3784], ["Si", 0.8774, 0.6218, 0.3794], ["Si", 0.9983, 0.2479, 0.3394], ["Si", 0.2481, 0.9973, 0.3392], ["Si", 0.0024, 0.748, 0.338], ["Si", 0.2508, 0.5008, 0.3388], ["Si", 0.5001, 0.2517, 0.3388], ["Si", 0.752, 0.0032, 0.3384], ["Si", 0.4979, 0.7487, 0.3386], ["Si", 0.7491, 0.4979, 0.3387], ["Si", 0.125, 0.125, 0.2954], ["Si", 0.375, 0.375, 0.2954], ["Si", 0.125, 0.625, 0.2954], ["Si", 0.375, 0.875, 0.2954], ["Si", 0.625, 0.125, 0.2954], ["Si", 0.875, 0.375, 0.2954], ["Si", 0.625, 0.625, 0.2954], ["Si", 0.875, 0.875, 0.2954], ["Si", 0.0, 0.0, 0.2532], ["Si", 0.25, 0.25, 0.2532], ["Si", 0.0, 0.5, 0.2532], ["Si", 0.25, 0.75, 0.2532], ["Si", 0.5, 0.0, 0.2532], ["Si", 0.75, 0.25, 0.2532], ["Si", 0.5, 0.5, 0.2532], ["Si", 0.75, 0.75, 0.2532], ["Si", 0.125, 0.375, 0.211], ["Si", 0.375, 0.125, 0.211], ["Si", 0.125, 0.875, 0.211], ["Si", 0.375, 0.625, 0.211], ["Si", 0.625, 0.375, 0.211], ["Si", 0.875, 0.125, 0.211], ["Si", 0.625, 0.875, 0.211], ["Si", 0.875, 0.625, 0.211], ["Si", 0.0, 0.25, 0.1688], ["Si", 0.25, 0.0, 0.1688], ["Si", 0.0, 0.75, 0.1688], ["Si", 0.25, 0.5, 0.1688], ["Si", 0.5, 0.25, 0.1688], ["Si", 0.75, 0.0, 0.1688], ["Si", 0.5, 0.75, 0.1688], ["Si", 0.75, 0.5, 0.1688], ["Si", 0.125, 0.125, 0.1266], ["Si", 0.375, 0.375, 0.1266], ["Si", 0.125, 0.625, 0.1266], ["Si", 0.375, 0.875, 0.1266], ["Si", 0.625, 0.125, 0.1266], ["Si", 0.875, 0.375, 0.1266], ["Si", 0.625, 0.625, 0.1266], ["Si", 0.875, 0.875, 0.1266], ["Si", 0.9973, 0.0003, 0.0839], ["Si", 0.2511, 0.2526, 0.083], ["Si", 0.0002, 0.4951, 0.0834], ["Si", 0.2467, 0.7562, 0.0851], ["Si", 0.4988, 0.0021, 0.0833], ["Si", 0.7482, 0.2545, 0.0835], ["Si", 0.4979, 0.4991, 0.0841], ["Si", 0.7538, 0.7485, 0.0837], ["Si", 0.1263, 0.3755, 0.0387], ["Si", 0.3762, 0.1301, 0.0395], ["Si", 0.1196, 0.8744, 0.0408], ["Si", 0.3752, 0.6339, 0.0447], ["Si", 0.6173, 0.3728, 0.0394], ["Si", 0.8778, 0.1325, 0.0418], ["Si", 0.6325, 0.8804, 0.0423], ["Si", 0.8738, 0.6159, 0.0406], ["Si", 0.0243, 0.2245, 0.9963], ["Si", 0.2314, 0.0187, 0.0013], ["Si", 0.0159, 0.7235, 0.9999], ["Si", 0.2337, 0.5323, 0.0027], ["Si", 0.5191, 0.2307, 0.993], ["Si", 0.7339, 0.0304, 0.0007], ["Si", 0.525, 0.7344, 0.004], ["Si", 0.7226, 0.5153, 0.9982], ["O", 0.5272, 0.0659, 0.6165], ["O", 0.167, 0.4527, 0.6288], ["O", 0.6132, 0.7761, 0.6606], ["O", 0.3817, 0.3743, 0.4341], ["Ga", 0.4724, 0.482, 0.5218], ["Ga", 0.6791, 0.4714, 0.9019], ["Ga", 0.2171, 0.6311, 0.5184], ["O", 0.0642, 0.9433, 0.6495], ["O", 0.9539, 0.1528, 0.6191], ["O", 0.9027, 0.8105, 0.686], ["Ga", 0.3736, 0.0772, 0.7332], ["Ga", 0.6375, 0.8291, 0.7839], ["O", 0.9807, 0.128, 0.8607], ["Ga", 0.8437, 0.8629, 0.93], ["O", 0.3853, 0.3343, 0.6705], ["O", 0.9615, 0.4453, 0.463], ["O", 0.1276, 0.1192, 0.9857], ["O", 0.7878, 0.9698, 0.5952], ["Ga", 0.0312, 0.44, 0.673], ["Ga", 0.2884, 0.7286, 0.8485], ["O", 0.4865, 0.9918, 0.6991], ["O", 0.5772, 0.9419, 0.8171], ["Ga", 0.6932, 0.1024, 0.6148], ["Ga", 0.0196, 0.9237, 0.7055], ["Ga", 0.992, 0.4426, 0.5176], ["O", 0.6077, 0.3921, 0.54], ["O", 0.7988, 0.9958, 0.9569], ["Ga", 0.9855, 0.7121, 0.6469], ["O", 0.6826, 0.5404, 0.6203], ["O", 0.7025, 0.9043, 0.7357], ["O", 0.8728, 0.3998, 0.5558], ["O", 0.8707, 0.8726, 0.433], ["O", 0.0805, 0.3118, 0.541], ["O", 0.6258, 0.6288, 0.9905], ["O", 0.4497, 0.9569, 0.459], ["Ga", 0.3855, 0.5068, 0.9162], ["O", 0.6177, 0.116, 0.434], ["O", 0.266, 0.7377, 0.4781], ["O", 0.5847, 0.6684, 0.7704], ["O", 0.1274, 0.6288, 0.9863], ["O", 0.7512, 0.4603, 0.9521], ["O", 0.4382, 0.2117, 0.8241], ["Ga", 0.9688, 0.2552, 0.8969], ["Ga", 0.3978, 0.1243, 0.5821], ["Ga", 0.1852, 0.8972, 0.7843], ["O", 0.7972, 0.5786, 0.8718], ["O", 0.3114, 0.48, 0.9639], ["Ga", 0.2141, 0.017, 0.6483], ["O", 0.7038, 0.4163, 0.7844], ["Ga", 0.6797, 0.2425, 0.5256], ["Ga", 0.6398, 0.0578, 0.7163], ["O", 0.0495, 0.6045, 0.5293], ["O", 0.2206, 0.0465, 0.7049], ["Ga", 0.3462, 0.3128, 0.7912], ["O", 0.154, 0.6865, 0.6593], ["O", 0.5568, 0.1838, 0.7423], ["O", 0.0537, 0.0154, 0.4619], ["Ga", 0.4667, 0.2426, 0.889], ["Ga", 0.2107, 0.4407, 0.8618], ["Ga", 0.9185, 0.2338, 0.5693], ["O", 0.7834, 0.63, 0.5412], ["Ga", 0.7387, 0.775, 0.6986], ["Ga", 0.9223, 0.4797, 0.8537], ["O", 0.1942, 0.016, 0.8815], ["O", 0.4861, 0.2781, 0.9463], ["O", 0.6048, 0.4436, 0.6966], ["O", 0.4001, 0.8195, 0.8804], ["Ga", 0.6502, 0.6932, 0.5094], ["O", 0.919, 0.8633, 0.8766], ["O", 0.264, 0.1531, 0.6187], ["Ga", 0.9274, 0.7197, 0.5452], ["Ga", 0.3423, 0.8439, 0.5793], ["O", 0.8815, 0.1103, 0.5293], ["O", 0.9736, 0.0876, 0.7147], ["O", 0.6998, 0.7968, 0.9005], ["O", 0.3735, 0.9822, 0.5476], ["O", 0.3463, 0.3666, 0.8842], ["Ga", 0.0122, 0.0028, 0.5148], ["O", 0.8388, 0.338, 0.8684], ["O", 0.634, 0.8588, 0.5201], ["O", 0.1319, 0.8169, 0.7354], ["O", 0.8712, 0.3543, 0.6821], ["O", 0.9601, 0.7815, 0.5969], ["O", 0.107, 0.2814, 0.6805], ["O", 0.9475, 0.7653, 0.9576], ["Ga", 0.4312, 0.5999, 0.7669], ["Ga", 0.5062, 0.9689, 0.5106], ["Ga", 0.5375, 0.7515, 0.9095], ["O", 0.5033, 0.8148, 0.595], ["Ga", 0.0572, 0.9591, 0.8575], ["O", 0.5197, 0.5348, 0.47], ["O", 0.453, 0.4284, 0.7691], ["Ga", 0.2437, 0.3049, 0.645], ["O", 0.1198, 0.6106, 0.4363], ["Ga", 0.9484, 0.1437, 0.803], ["O", 0.0908, 0.9887, 0.5638], ["O", 0.3563, 0.6016, 0.7141], ["Ga", 0.7604, 0.9695, 0.5371], ["O", 0.7802, 0.7386, 0.8023], ["O", 0.4172, 0.5798, 0.6309], ["O", 0.7379, 0.1117, 0.6718], ["O", 0.7839, 0.169, 0.7984], ["O", 0.0567, 0.4058, 0.879], ["Ga", 0.7516, 0.5823, 0.7745], ["O", 0.3195, 0.6889, 0.7943], ["O", 0.3004, 0.9576, 0.9626], ["O", 0.7134, 0.6924, 0.4579], ["O", 0.9677, 0.2655, 0.9517], ["O", 0.6238, 0.124, 0.9876], ["Ga", 0.2416, 0.3038, 0.522], ["O", 0.2241, 0.2368, 0.4706], ["Ga", 0.1252, 0.1829, 0.7281], ["O", 0.213, 0.4176, 0.8051], ["O", 0.7378, 0.2337, 0.5828], ["O", 0.1504, 0.8163, 0.8333], ["O", 0.0463, 0.0014, 0.7964], ["Ga", 0.4466, 0.0391, 0.8271], ["O", 0.4777, 0.786, 0.9597], ["Ga", 0.7199, 0.2934, 0.8286], ["O", 0.7754, 0.6141, 0.7176], ["O", 0.2558, 0.6996, 0.5714], ["O", 0.8957, 0.8681, 0.5198], ["Ga", 0.4991, 0.909, 0.6462], ["O", 0.9399, 0.5184, 0.7988], ["O", 0.5407, 0.6201, 0.5486], ["Ga", 0.7294, 0.4844, 0.5677], ["O", 0.4486, 0.0694, 0.8855], ["O", 0.3357, 0.9852, 0.783], ["Ga", 0.9659, 0.9664, 0.602], ["Ga", 0.7636, 0.4945, 0.6727], ["O", 0.5357, 0.5764, 0.9023], ["O", 0.096, 0.5155, 0.7235], ["O", 0.0337, 0.2644, 0.7703], ["Ga", 0.8977, 0.1864, 0.6729], ["O", 0.3812, 0.2568, 0.549], ["O", 0.2854, 0.2193, 0.7491], ["Ga", 0.5592, 0.6624, 0.6098], ["Ga", 0.3282, 0.9642, 0.9083], ["Ga", 0.2493, 0.6008, 0.6199], ["O", 0.299, 0.478, 0.5224], ["Ga", 0.0655, 0.4327, 0.7733], ["Ga", 0.8047, 0.7468, 0.858], ["O", 0.3246, 0.8994, 0.6341], ["O", 0.2672, 0.5908, 0.8809], ["O", 0.6077, 0.3386, 0.8707], ["O", 0.7445, 0.2759, 0.4745], ["Ga", 0.4438, 0.4852, 0.6788], ["Ga", 0.1933, 0.6612, 0.7159], ["O", 0.9237, 0.5563, 0.6502], ["O", 0.6207, 0.0847, 0.5287], ["Ga", 0.5912, 0.3501, 0.7452]]}, "definitions": "The barrier for holes is the channel's valence edge less the insulator's, and that for electrons is the insulator's conduction edge less the channel's. By our own rule, the glass's valence edge passes over one filled level for every 20 anions, which in oxides usually puts it 0.2 to 0.7 eV under the highest, and with nitrogen can put it further. Its conduction edge passes over up to as many empty levels that are spread over fewer than ten atoms.", "notes_on_the_results": {"why_null": "Most of this design's stacks have no gap, so charge can cross their interfaces and pin the line-up. The mean barriers are left null, as are those of each stack with no gap."}, "run_times": ["r²SCAN and HSE06 on the channel's crystal in our DFT code (8 atoms): 26 s on 16 vCPUs (Intel Xeon).", "melt, quench and vibrations of the glass with PET-MAD, 6 runs (125 atoms): 2,142 to 2,286 s each on 4 vCPUs (AMD EPYC).", "r²SCAN relaxation of the glass in our DFT code, 6 runs (125 atoms): 135 to 645 s each on 16 vCPUs (AMD EPYC, Intel Xeon).", "levels of the glass in our DFT code, once with HSE06 and twice with dielectric-dependent PBE0, 6 runs (125 atoms): 434 to 827 s each on 16 vCPUs (AMD EPYC).", "melt and quench of the insulator on the channel with PET-MAD, 10 runs (239 atoms): 600 to 1,430 s each on 16 vCPUs (AMD EPYC, Intel Xeon).", "r²SCAN relaxation of the stack in our DFT code, 10 runs (239 atoms): 125 to 309 s each on 16 vCPUs (AMD EPYC, Intel Xeon)."]}